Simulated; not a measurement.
{"formula": "CuIrTeO6", "space_group": "C2/c", "property": "Bader charges", "method": {"name": "r²SCAN+U (U = 3 eV on Cu), with Bader's analysis of the density", "program": "our DFT code", "known_error": "In our tests on over 100 crystals, our DFT code's and VASP's mean charges of an element differed by 0.01 e in the median, and by about 0.3 e at most, in perchlorates, where our DFT code's match a calculation with all the electrons."}, "notes": ["A Bader charge is not an oxidation state: in a salt it's usually smaller, and in an alloy it also counts how the atoms share the space.", "Our own script averages the atoms' charges, and gives any maximum of the density on a bond between two like atoms of a non-metal or metalloid to those atoms.", "Electrons between the atoms, as in an electride, count as an atom's unless the density has a maximum there.", "The values leave out spin–orbit coupling.", "The remaining notes are on the crystal's structure and ground state.", "The magnetic orders were compared without spin–orbit coupling, which is strong on Ir, and can change which is lowest.", "r²SCAN+U can choose the wrong magnetic order, or give one to a crystal that really has none.", "With a U, an order of the d orbitals can distort a crystal far more than it really does."], "caution": "The crystal's structure or ground state is in some doubt; see the notes after the results.", "structure": {"cell": {"a": 5.285, "b": 8.73, "c": 8.865, "beta": 95.22}, "sites": [["Cu", "4a", 0, 0, 0], ["Ir", "4e", 0, 0.3273, 0.25], ["Te", "4e", 0, 0.6638, 0.25], ["O", "8f", 0.133, 0.4972, 0.1352], ["O", "8f", 0.1599, 0.1794, 0.6319], ["O", "8f", 0.1659, 0.1685, 0.1295]], "relaxed_in": "r²SCAN+U (U = 3 eV on Cu)", "starting_structure": "a calculated one from the Alexandria database"}, "values": {"mean_charges_e": {"Cu": 1.3, "Ir": 1.85, "Te": 3.26, "O": -1.07}, "mean_basin_volumes_Å3": {"Cu": 9.9, "Ir": 12.0, "Te": 9.1, "O": 11.8}}, "ground_state": {"method": "r²SCAN+U", "program": "our DFT code", "energy_above_hull_meV_per_atom": 96, "magnetic_order": "ferromagnetic", "kind_of_order_is_decided_in_this_method": false}, "notes_on_the_results": {"notes": ["The remaining notes are on the crystal's structure and ground state.", "The crystal's relaxation began in space group P-31c with 18 atoms in the primitive cell, and didn't keep that symmetry.", "The magnetic order is undecided, since the lowest states are too close to rank with confidence.", "The crystal comes out as a metal with its U, which suits insulators: a U favours moments, and an order of charges or orbitals that would open a gap can be missed.", "Spin–orbit coupling takes the ground state's density of states at the Fermi level from 0.30 to 0.37 per eV per atom."]}, "run_times": {"this_property": ["Our DFT code, r²SCAN+U single point with Bader charges (18 atoms, 576 k-points, spin-polarised): 3.0 min on 16 vCPUs (AMD EPYC)."]}}